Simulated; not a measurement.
{"material": "amorphous SiO₂/largely crystalline HfO₂ with an oxide layer of 75% Dy and 25% Lu", "family": "dipole layers between amorphous silica and largely crystalline hafnia", "design": {"dopant": "Dy", "codopant": "Lu", "share": 25}, "added_cations_1e14_per_cm2": {"Dy": 5.44, "Lu": 1.81}, "method": "Learned potentials made this structure. NEP89 quenched the two films, and PET-MAD relaxed them, and then, with every mass set to 25 u, melted the middle of the stack at 5000 K, held it at 3200 K for 4.5 ps, cooled it to 1400 K in 9 ps and then to 100 K, and relaxed it. r²SCAN in our DFT code at 500 eV (PAW, Γ point, dipole correction) then relaxed it for up to 12 steps, towards 0.12 eV/Å. Atoms tagged 0 stayed where the potentials put them, and those tagged 2 moved as one body. The undoped stacks' and crystalline oxides' values were calculated beforehand in our DFT code, with the same PAW files. A threshold shift is the vacuum step of a blank, which is the same stack with a layer of HfO₂, less this stack's. The learned potential is poor for open 4f shells, so it melted Y in place of Dy, and only the DFT relaxation tells the two apart. There Dy is trivalent, with its 4f electrons held in the core, so their levels are left out of the gap.", "check_against_measurements": "This method missed its check: for six elements, differences between mean shifts were 0.32 V off, where 0.25 was allowed and predicting no change gives 0.44. That supports a large change's direction, and not its size. The other quantities are unchecked. Measured with Dy alone, in other stacks: about −0.25 V from a 1 nm cap, of which an unknown share reached the interface (Van Elshocht et al., Journal of Vacuum Science and Technology B 27, 209, 2009). No measured shift was compared for Lu.", "limits": "There is no silicon channel, gate metal or fixed charge, and the layer was put at the interface by hand. The potentials have no explicit long-range electrostatics. PET-MAD's energies favour large dipoles more than r²SCAN's do, so it probably exaggerates differences between layers. The slab's free faces can set its gap. The melt's height is fixed by an assumed volume for each oxide, which the added thickness mostly repeats.", "note": "This is one small glass. Its step scatters from glass to glass by 0.6 to 1.2 V, depending on the layer, so only the mean of many is a prediction. A state's shares are as our DFT code divides it among the atoms, and another division would give other shares.", "caution": "Some of these results are doubtful; see the notes after them.", "zero_of_the_shifts": "The blank only adds HfO₂ to HfO₂, which should shift nothing, yet its vacuum step lies 0.26 ± 0.05 V from that of the stack with no layer, for an unknown cause. So the zero of these shifts is unsure by about that much, and those from the blank were mostly more negative than the measured ones.", "threshold_shift_of_all_cells_V": {"mean": -0.38, "standard_error": 0.07, "cells": 128, "mean_from_the_stack_with_no_layer": -0.116}, "r2SCAN": {"vacuum_step_hafnia_less_silica_eV": -2.265, "slab_gap_eV": 3.671, "highest_filled_state_shares": {"Si": 0.02, "O": 0.91, "Hf": 0.01, "Dy": 0.01, "Lu": 0.05}, "lowest_empty_state_shares": {"Si": 0.0, "O": 0.41, "Hf": 0.59, "Dy": 0.0, "Lu": 0.0}, "threshold_shift_V": 0.756, "largest_force_left_eV_per_angstrom": 0.088, "dopants": {"Dy": {"effective_coordination_number": 5.05, "oxygen_bond_angstrom": 2.251, "share_of_its_oxygens_on_Si": 0.39, "share_of_its_oxygens_on_Hf": 0.74}, "Lu": {"effective_coordination_number": 4.64, "oxygen_bond_angstrom": 2.165, "share_of_its_oxygens_on_Si": 0.6, "share_of_its_oxygens_on_Hf": 0.6}}, "Si_O_Si_bridges": 39, "oxygens_on_one_Si": 18, "O_O_bonds": 0}, "structure_from_the_learned_potentials": {"cell_angstrom": [10.5, 10.5, 29.0], "elements": "Si O O O O O O Si O Si O O Si O Si Si O O O O O O O Si O Si Si Si O Si O O Si O Si O O O Si Si O O O O O O Si Si O O O O O O Si Si O O O O O Si Si O O O O Si O Si O Si O Hf Hf O Hf Hf Hf O O Hf Hf O O Hf Hf O Hf O O O O O O O Hf O Hf Hf O O O Hf O O O O O O Hf O O Hf O O O Hf O O O Hf O O O Hf O Hf O O O O O O O Hf Hf O Hf Hf O O O O Dy O Dy O Dy O O Lu O O Dy Dy Lu O O O O O O Dy", "tags": "00010101010100010110011010101001110000010110100111100011001011001011111012222121222122121121212221111221221122111111122222211221112121211221211111111111111111111111", "positions_angstrom": [[4.192, 7.309, 6.241], [10.113, 2.678, 6.917], [5.676, 0.878, 5.119], [0.826, 3.973, 12.814], [7.445, 2.252, 6.625], [0.617, 6.395, 13.689], [2.158, 2.069, 6.396], [5.02, 6.19, 11.776], [2.629, 6.923, 6.014], [2.839, 1.72, 16.561], [1.363, 6.406, 8.342], [2.528, 7.767, 10.352], [7.486, 5.762, 8.576], [6.693, 7.176, 8.462], [5.198, 10.013, 5.938], [8.284, 0.318, 9.741], [8.448, 8.192, 6.375], [7.771, 5.459, 10.139], [8.536, 7.807, 11.516], [10.499, 6.681, 5.974], [5.989, 3.708, 5.251], [4.339, 4.811, 12.288], [0.006, 8.139, 9.865], [3.377, 1.341, 7.191], [7.042, 1.763, 15.381], [1.363, 6.176, 6.714], [8.324, 1.546, 14.389], [5.959, 2.256, 6.001], [4.461, 7.523, 12.55], [1.162, 3.162, 7.077], [6.44, 9.789, 6.959], [9.122, 5.363, 12.381], [1.21, 7.028, 9.847], [9.319, 10.34, 10.88], [8.837, 1.728, 7.222], [5.156, 6.067, 5.882], [8.263, 9.516, 8.778], [6.666, 4.734, 7.621], [5.213, 7.354, 9.079], [8.866, 9.427, 15.72], [4.788, 8.552, 5.335], [3.477, 2.306, 12.958], [4.949, 6.12, 10.143], [4.737, 2.256, 7.101], [7.771, 1.562, 12.853], [1.644, 3.34, 8.633], [6.424, 5.077, 6.027], [6.475, 1.266, 11.933], [2.786, 0.447, 17.511], [2.358, 7.542, 15.885], [7.836, 8.194, 15.326], [8.926, 6.031, 7.892], [8.643, 1.626, 8.829], [3.774, 10.405, 6.607], [4.228, 3.25, 11.84], [8.059, 6.241, 11.546], [4.245, 7.67, 7.839], [7.83, 5.786, 5.527], [5.222, 8.68, 9.998], [1.404, 4.589, 6.391], [10.396, 8.803, 15.784], [9.83, 8.812, 11.182], [8.938, 6.659, 6.382], [8.978, 0.225, 6.61], [1.448, 1.608, 10.917], [2.813, 1.052, 8.689], [0.796, 5.882, 10.952], [2.275, 2.268, 9.717], [3.533, 3.074, 10.396], [0.29, 5.433, 12.435], [6.605, 6.305, 12.33], [8.029, 9.513, 7.167], [4.457, 1.735, 16.064], [9.534, 1.376, 23.454], [4.286, 9.209, 22.353], [0.787, 7.77, 23.878], [6.034, 1.374, 23.455], [9.533, 2.879, 19.576], [9.534, 6.625, 23.453], [0.713, 9.294, 20.373], [2.536, 8.092, 22.061], [7.783, 9.212, 22.356], [2.535, 6.622, 23.45], [3.099, 5.701, 18.416], [0.781, 5.329, 23.82], [0.785, 3.958, 22.352], [7.192, 6.764, 16.856], [7.78, 5.332, 23.827], [1.423, 4.479, 18.337], [0.822, 6.411, 19.306], [7.786, 2.524, 23.88], [9.537, 2.593, 14.601], [6.035, 2.844, 22.065], [4.768, 6.838, 19.954], [7.786, 7.773, 23.881], [4.284, 7.77, 23.879], [7.783, 3.962, 22.354], [2.252, 8.396, 18.42], [2.745, 7.186, 19.845], [5.934, 8.613, 19.51], [7.21, 6.743, 19.119], [2.535, 2.842, 22.06], [4.282, 2.521, 23.879], [6.215, 0.332, 16.906], [7.78, 0.082, 23.829], [9.523, 0.123, 21.869], [9.91, 3.726, 17.856], [6.129, 8.622, 17.582], [0.787, 2.52, 23.878], [2.53, 0.118, 21.868], [0.708, 7.534, 17.263], [7.63, 3.919, 20.142], [9.2, 6.544, 17.269], [4.049, 0.679, 14.18], [2.323, 3.002, 17.396], [2.183, 1.422, 15.082], [8.153, 1.344, 19.839], [0.785, 9.208, 22.352], [9.533, 8.097, 22.065], [6.03, 0.121, 21.869], [0.781, 0.079, 23.822], [4.284, 3.959, 22.352], [2.531, 5.368, 21.867], [5.656, 5.362, 17.597], [4.023, 9.116, 20.256], [6.035, 6.622, 23.454], [6.029, 5.371, 21.867], [5.861, 5.202, 19.592], [3.967, 4.572, 15.527], [1.009, 5.535, 16.692], [4.285, 0.079, 23.824], [7.833, 9.045, 20.264], [6.036, 8.095, 22.065], [4.788, 3.554, 20.1], [9.522, 5.372, 21.868], [6.233, 1.976, 19.792], [9.503, 10.216, 19.639], [9.534, 2.846, 22.065], [2.535, 1.373, 23.452], [3.786, 6.192, 16.438], [4.284, 5.328, 23.823], [2.902, 9.79, 13.444], [6.359, 2.388, 17.895], [8.185, 10.278, 16.965], [1.106, 1.985, 13.054], [6.905, 0.697, 10.494], [9.263, 6.992, 19.759], [9.853, 8.682, 18.432], [9.681, 4.617, 15.758], [5.43, 6.992, 15.558], [0.321, 8.995, 12.414], [5.981, 8.245, 14.052], [0.231, 1.242, 19.269], [8.915, 0.013, 14.507], [3.664, 9.249, 11.234], [2.346, 10.476, 19.472], [1.325, 8.32, 14.102], [5.754, 2.704, 11.778], [5.399, 0.199, 12.593], [7.57, 5.046, 15.756], [5.68, 0.207, 18.974], [0.689, 3.834, 20.209], [5.388, 9.961, 15.216], [5.853, 3.642, 16.086]]}, "structure_after_r2SCAN": {"cell_angstrom": [10.5, 10.5, 29.0], "elements": "Si O O O O O O Si O Si O O Si O Si Si O O O O O O O Si O Si Si Si O Si O O Si O Si O O O Si Si O O O O O O Si Si O O O O O O Si Si O O O O O Si Si O O O O Si O Si O Si O Hf Hf O Hf Hf Hf O O Hf Hf O O Hf Hf O Hf O O O O O O O Hf O Hf Hf O O O Hf O O O O O O Hf O O Hf O O O Hf O O O Hf O O O Hf O Hf O O O O O O O Hf Hf O Hf Hf O O O O Dy O Dy O Dy O O Lu O O Dy Dy Lu O O O O O O Dy", "tags": "00010101010100010110011010101001110000010110100111100011001011001011111012222121222122121121212221111221221122111111122222211221112121211221211111111111111111111111", "positions_angstrom": [[4.192, 7.309, 6.241], [10.113, 2.678, 6.917], [5.676, 0.878, 5.119], [0.604, 3.85, 12.886], [7.445, 2.252, 6.625], [0.502, 6.263, 13.619], [2.158, 2.069, 6.396], [4.858, 6.161, 11.689], [2.629, 6.923, 6.014], [2.923, 1.415, 16.341], [1.363, 6.406, 8.342], [2.356, 7.77, 10.389], [7.486, 5.762, 8.576], [6.693, 7.176, 8.462], [5.198, 10.013, 5.938], [8.23, 0.325, 9.71], [8.448, 8.192, 6.375], [7.732, 5.401, 10.12], [8.354, 7.756, 11.548], [10.499, 6.681, 5.974], [5.989, 3.708, 5.251], [4.146, 4.81, 12.213], [-0.186, 7.994, 9.866], [3.377, 1.341, 7.191], [7.085, 1.441, 15.132], [1.363, 6.176, 6.714], [8.336, 1.235, 14.116], [5.959, 2.256, 6.001], [4.323, 7.508, 12.428], [1.162, 3.162, 7.077], [6.44, 9.789, 6.959], [9.003, 5.288, 12.356], [1.09, 6.968, 9.844], [9.179, 10.287, 10.903], [8.837, 1.728, 7.222], [5.156, 6.067, 5.882], [8.263, 9.516, 8.778], [6.666, 4.734, 7.621], [5.213, 7.354, 9.079], [8.922, 9.129, 15.407], [4.788, 8.552, 5.335], [3.427, 2.254, 12.855], [4.86, 6.089, 10.064], [4.737, 2.256, 7.101], [7.738, 1.473, 12.628], [1.644, 3.34, 8.633], [6.424, 5.077, 6.027], [6.4, 1.312, 11.746], [2.928, 0.032, 17.118], [2.43, 7.241, 15.528], [7.914, 7.879, 15.044], [8.926, 6.031, 7.892], [8.643, 1.626, 8.829], [3.774, 10.405, 6.607], [4.167, 3.242, 11.795], [7.94, 6.169, 11.53], [4.245, 7.67, 7.839], [7.83, 5.786, 5.527], [5.231, 8.655, 10.014], [1.404, 4.589, 6.391], [10.48, 8.596, 15.452], [9.663, 8.74, 11.165], [8.938, 6.659, 6.382], [8.978, 0.225, 6.61], [1.416, 1.563, 10.854], [2.813, 1.052, 8.689], [0.723, 5.747, 10.903], [2.259, 2.257, 9.692], [3.529, 3.043, 10.335], [0.172, 5.31, 12.368], [6.456, 6.201, 12.252], [8.029, 9.513, 7.167], [4.514, 1.474, 15.794], [9.545, 0.985, 23.008], [4.298, 8.818, 21.907], [0.799, 7.379, 23.432], [6.046, 0.983, 23.009], [9.552, 2.504, 19.082], [9.545, 6.234, 23.007], [0.676, 8.908, 19.934], [2.547, 7.701, 21.615], [7.795, 8.821, 21.91], [2.547, 6.231, 23.004], [3.155, 5.353, 18.023], [0.793, 4.938, 23.374], [0.796, 3.567, 21.906], [7.28, 6.39, 16.461], [7.791, 4.941, 23.38], [1.446, 4.149, 17.958], [0.873, 6.036, 18.91], [7.798, 2.133, 23.434], [9.613, 2.182, 14.362], [6.047, 2.453, 21.619], [4.833, 6.475, 19.522], [7.798, 7.382, 23.435], [4.296, 7.379, 23.433], [7.795, 3.571, 21.908], [2.261, 8.037, 18.032], [2.797, 6.814, 19.426], [5.967, 8.239, 19.085], [7.285, 6.345, 18.681], [2.547, 2.451, 21.613], [4.294, 2.13, 23.433], [6.248, 0.033, 16.564], [7.792, -0.308, 23.383], [9.534, -0.268, 21.423], [9.986, 3.377, 17.398], [6.184, 8.276, 17.181], [0.799, 2.129, 23.432], [2.542, -0.273, 21.422], [0.745, 7.17, 16.832], [7.655, 3.543, 19.719], [9.309, 6.159, 16.81], [4.043, 0.542, 13.932], [2.488, 2.619, 17.297], [2.178, 1.252, 14.899], [8.166, 0.976, 19.412], [0.797, 8.817, 21.906], [9.545, 7.706, 21.619], [6.042, -0.27, 21.423], [0.793, -0.312, 23.376], [4.296, 3.568, 21.906], [2.543, 4.977, 21.421], [5.69, 5.027, 17.179], [4.038, 8.736, 19.825], [6.047, 6.231, 23.008], [6.04, 4.98, 21.421], [5.903, 4.821, 19.161], [4.017, 4.216, 15.158], [1.138, 5.161, 16.279], [4.297, -0.312, 23.378], [7.868, 8.648, 19.829], [6.048, 7.704, 21.619], [4.787, 3.22, 19.712], [9.534, 4.981, 21.422], [6.249, 1.604, 19.422], [9.488, 9.85, 19.134], [9.546, 2.455, 21.619], [2.547, 0.982, 23.006], [3.844, 5.842, 16.051], [4.296, 4.937, 23.377], [2.813, 9.783, 13.12], [6.371, 2.087, 17.558], [8.272, 9.974, 16.682], [1.065, 1.813, 12.989], [6.791, 0.764, 10.296], [9.323, 6.636, 19.366], [9.863, 8.269, 17.998], [9.805, 4.363, 15.241], [5.495, 6.661, 15.186], [0.2, 8.896, 12.349], [6.053, 8.022, 13.777], [0.239, 0.853, 18.786], [8.792, -0.335, 14.155], [3.547, 9.34, 11.003], [2.337, 10.074, 19.052], [1.464, 8.145, 13.804], [5.731, 2.79, 11.749], [5.298, 0.251, 12.328], [7.648, 4.708, 15.365], [5.714, -0.152, 18.602], [0.667, 3.45, 19.788], [5.388, 9.727, 14.881], [5.931, 3.344, 15.718]]}, "notes_on_the_results": {"known_limit": "Where our DFT code holds a lanthanide's 4f shell in the core, it uses pslibrary's PAW files with an added f projector. That projector was set by agreement with VASP, so a repeat in VASP isn't wholly independent. "}, "run_times": ["melt and quench of 2 cells with the learned potential PET-MAD, 64 runs (164 atoms): 1,991 to 6,834 s each on 4 vCPUs (AMD EPYC, Intel Xeon).", "r²SCAN relaxation in our DFT code, 128 runs (164 atoms): 151 to 884 s each on 16 vCPUs (AMD EPYC, Intel Xeon).", "HSE06 single point in our DFT code, 4 runs (164 atoms): 485 to 964 s each on 16 vCPUs (AMD EPYC, Intel Xeon)."]}